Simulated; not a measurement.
{"formula": "SrY2F8", "space_group": "C2/m", "property": "Seebeck coefficient against doping and temperature", "of": {"carriers": "electrons"}, "method": {"name": "Boltzmann equation at a constant relaxation time, on r²SCAN's bands with spin–orbit coupling", "program": "The DFT code and BoltzTraP2 26.3.1", "known_error": "In our only tests with gaps over 1 eV in r²SCAN, on three oxides and TiCoSb, whose gaps reach 2.2 eV, it fell short of all 14 measured coefficients, typically by a third."}, "notes": ["BoltzTraP2 interpolated the bands from 131 k-points that symmetry leaves distinct, and misses further points near the edges by about 2 meV.", "Each mass is that of one parabolic band with as many electrons and the same conductivity or Seebeck coefficient.", "The values without an axis are for grains of all orientations side by side. In so low a symmetry the axes are the conductivity's principal ones, which are found anew at each doping and temperature.", "While one sign of carrier conducts, the coefficient depends on how the relaxation time changes with energy, and not on its length. The second set of values has scattering in proportion to the density of states, which in doped crystals missed measurements by more, nearly always falling short, and sometimes had the wrong sign.", "The highest power factor is sought among the dopings of 10¹⁷ to 10²¹ per cm³ that give the coefficient the carriers' own sign, and leave the Fermi level within 0.5 eV of the gap.", "Doping only moves the Fermi level in the static crystal's bands, which is crude at 10²¹ per cm³. Phonon drag and polarons are left out, and whether the crystal can be so doped or so heated isn't calculated.", "The remaining notes are on the crystal's structure and ground state.", "The gap of a halide in r²SCAN is typically 25 to 35% too narrow, by our tests."], "values": {"net_doping_per_cm3": [1e+18, 1e+19, 1e+20, 1e+21], "seebeck_coefficient_microvolt_per_K": {"300 K": [-502, -306, -132, -37], "600 K": [-598, -401, -212, -75], "900 K": [-661, -463, -270, -112]}, "seebeck_coefficient_with_scattering_by_density_of_states_microvolt_per_K": {"300 K": [-444, -251, -85, 3], "600 K": [-534, -337, -149, -6], "900 K": [-588, -390, -197, -30]}, "seebeck_coefficient_by_axis_microvolt_per_K": {"best conducting": {"300 K": [-503, -308, -133, -43], "600 K": [-603, -406, -218, -92], "900 K": [-675, -478, -286, -138]}, "second": {"300 K": [-503, -308, -133, -36], "600 K": [-600, -402, -213, -68], "900 K": [-657, -459, -265, -97]}, "third": {"300 K": [-498, -303, -127, -27], "600 K": [-589, -391, -201, -53], "900 K": [-642, -444, -250, -81]}}, "conductivity_over_relaxation_time_1e18_per_ohm_m_s": {"300 K": [0.024, 0.24, 2.3, 15], "600 K": [0.021, 0.21, 2.0, 14], "900 K": [0.017, 0.17, 1.6, 12]}, "conductivity_over_relaxation_time_by_axis_1e18_per_ohm_m_s": {"best conducting": {"300 K": [0.028, 0.28, 2.6, 18], "600 K": [0.024, 0.24, 2.3, 17], "900 K": [0.021, 0.2, 2.0, 16]}, "second": {"300 K": [0.025, 0.25, 2.4, 16], "600 K": [0.022, 0.22, 2.1, 14], "900 K": [0.018, 0.18, 1.7, 12]}, "third": {"300 K": [0.02, 0.2, 1.8, 10], "600 K": [0.017, 0.16, 1.5, 9.0], "900 K": [0.013, 0.13, 1.2, 7.4]}}, "fermi_level_above_the_conduction_band_bottom_eV": {"300 K": [-0.09, -0.02, 0.06, 0.26], "600 K": [-0.23, -0.11, 0.02, 0.24], "900 K": [-0.41, -0.23, -0.04, 0.2]}, "conductivity_mass_in_electron_masses": {"300 K": [1.2, 1.2, 1.2, 1.9], "600 K": [1.3, 1.4, 1.4, 2.1], "900 K": [1.7, 1.7, 1.7, 2.4]}, "seebeck_mass_in_electron_masses": {"300 K": [1.1, 1.1, 1.1, 1.2], "600 K": [1.1, 1.1, 1.1, 1.3], "900 K": [1.2, 1.2, 1.2, 1.4]}, "highest_power_factor_over_relaxation_time_1e10_W_per_m_K2_s": {"300 K": 3.9, "600 K": 9.9, "900 K": 16}, "doping_at_that_power_factor_per_cm3": {"300 K": 9e+19, "600 K": 2e+20, "900 K": 5e+20}, "seebeck_coefficient_at_that_power_factor_microvolt_per_K": {"300 K": -139, "600 K": -149, "900 K": -157}, "gap_of_these_bands_eV": 7.9}, "structure": {"cell": {"a": 6.891, "b": 10.237, "c": 4.203, "beta": 101.83}, "sites": [["Sr", "2a", 0, 0, 0], ["Y", "4h", 0, 0.3219, 0.5], ["F", "4g", 0, 0.2472, 0], ["F", "4i", 0.3794, 0, 0.2063], ["F", "8j", 0.1887, 0.1354, 0.5723]], "relaxed_in": "r²SCAN", "starting_structure": "a calculated one, made by putting other elements into a structure from the Materials Project or the Crystallography Open Database and relaxing it with the learned potential PET-OMat"}, "ground_state": {"method": "r²SCAN", "program": "dft", "energy_above_hull_meV_per_atom": 22, "magnetic_order": "none"}, "notes_on_the_results": {"notes": ["The bands have a gap of 7.90 eV, against a gap of 7.90 eV without spin–orbit coupling.", "Within 0.3 eV of their bottom, the conduction bands have minima at Γ (one valley)."]}, "run_times": {"this_property": ["r²SCAN+SOC single point with band energies, 2 runs (11 atoms, 80 k-points): 13 s (bands at 82 k-points) and 15 s (bands at 89 k-points) on 16 vCPUs (AMD EPYC).", "BoltzTraP2, band interpolation and Boltzmann transport (11 atoms, 14 bands, 131 irreducible k-points): 8 s on 4 vCPUs (AMD EPYC).", "BoltzTraP2, band interpolation and search for valleys (11 atoms, 14 bands, 131 irreducible k-points): 2 s on 4 vCPUs (AMD EPYC).", "Together these used 8.1 vCPU-minutes."]}}